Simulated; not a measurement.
{"subject": "Diffusion of one Mo adatom on α-quartz SiO₂(0001) with 9.7 geminal silanols per nm²", "series": ["Adatoms on α-quartz SiO₂(0001) with 9.7 geminal silanols per nm², in which the adatom changes"], "substrate": "The cell has H₂₈O₈₄Si₃₅ and one adatom, in 12.88 × 12.88 Å at 120°, and is 24.8 Å high. The slab was cut from the bulk crystal, with five planes of Si. Its lowest layers are held at the bulk's places, and their cut bonds are capped with OH. Its top was annealed with the learned potential PET-MAD-S 1.6, and r²SCAN+rVV10 then chose among several forms. Its lattice constants are r²SCAN+rVV10's. The clean slab was relaxed in each semilocal method, also from one random shake, which found nothing lower by over 0.02 eV.", "method": {"r²SCAN+rVV10": "Plane-wave PAW in the DFT code, with a cutoff of 570 eV (the middle of a smooth one), 2 × 2 k-points centred on Γ, Gaussian smearing of 0.01 eV extrapolated to zero, and a dipole correction. Spin is collinear, with a free moment. Each site and saddle is converged to 0.03 eV/Å on DFT's own forces, and each saddle's DFT curvature along its path is negative or nearly zero, unless a doubt says otherwise. Forces had an SCF tolerance of 1e-6 eV an atom, which is looser than the default. Each energy had the default, and the program's search for lower electronic states.", "rev-vdW-DF2": "Converged in the same way in the same cell, with a cutoff of 510 eV. Its points began at r²SCAN+rVV10's, and it had no search of its own for other sites or paths.", "PBEsol": "Converged in the same way in the same cell, with a cutoff of 510 eV. Its points began at r²SCAN+rVV10's, and it had no search of its own for other sites or paths.", "HSE06+D3(BJ)": "Single points on r²SCAN+rVV10's structures, at 510 eV, with the search for lower electronic states. D3 has its published weights, under which its coefficients can jump along a path, so the barriers are HSE06's without it. Only each route's highest saddle was repeated.", "search": "The learned potential PET-MAD-S v1.6.0 and then PET-OMat-S v1.0.0, corrected to this case's 460 r²SCAN+rVV10 points, proposed the structures. From 14 unlike places it found 37 sites and traced 72 paths between sites. Exchange with the surface's atoms isn't covered. Every energy here is DFT's, but which sites a saddle joins, and the stability of each point in other directions, rest on that corrected potential. Two uncorrected potentials also relaxed starts on and between the surface's caps. DFT tried 2 proposals of theirs, which gave no site under the lowest until then. Routes that stop at a minimum beneath the surface weren't sought.", "left_out": "The energies have no zero-point or thermal part, and no spin–orbit coupling. The cell is neutral, and the surface has no defects but those named."}, "known_errors": ["Against 87 measured barriers on flat faces, mostly of metals, r²SCAN+rVV10's median error is 26% (0.08 eV), more often too high than too low, which misses our mark of 20%. Between cases that share an adatom or a substrate and differ by over 0.1 eV, it has the right order in 169 of 186 pairs, with a mean error of 47% of the mean difference. The measurements have errors too, and those of different laboratories sometimes differ severalfold. Only 9 of them aren't on metals (Ge(001), Si(001), TiO2(110), graphene), and there the median error is 31% (0.09 eV), or 26% in PBEsol.", "Against 26 measured adsorption energies of metal atoms, nearly all on metals, r²SCAN+rVV10's median error is 26% (0.53 eV; always guessing the measured median gives 15%), and it binds too strongly in 21. That misses our mark of 10%.", "A harder search from other starts, begun on another potential, was made for 19 random cases of this sort (4 slower ones, on the less symmetric faces above all, had not ended, and may do worse). It changed 1 of 18 barriers by over 0.03 eV (+0.12 eV), and 3 more had a value in only one of the searches. Rearranged structures are only met by chance, and it met one over 0.1 eV below the usual search's lowest in 4 of those cases. In one its lowest site was 0.1 eV (3%) lower.", "Thicker or wider slabs of this sort weren't tried with an adatom."], "meanings": "An adsorption energy is from the clean slab and the free atom, and is negative where the atom binds. A barrier for hopping is the highest saddle on the lowest route that was found from the adatom's lowest site to a copy of it, less that site's energy. A structure counts as rearranged, and not as a site, if an atom of the slab has left its place, or if the adatom lies over 2 Å below where it would touch the slab from above (by covalent radii). The capping O isn't counted in that height, so a site may lie between the caps or under them. At a site no such O has come off the slab. Hydrogen isn't counted in that height, and at a site the hydrogens may have turned, and one may have left its atom, by up to 4.2 Å.", "doubts": ["Some of these results are doubtful; see the notes after them."], "energies_eV": {"adsorption energy": {"r²SCAN+rVV10": -2.038, "rev-vdW-DF2": -2.182, "PBEsol": -2.298, "HSE06+D3(BJ)": -2.055}, "adsorption energy in the rearranged structure": {"r²SCAN+rVV10": -3.089}}, "not_found": ["r²SCAN+rVV10 has no barrier for hopping in the easiest direction, as its search ended with no route whose site and highest saddle it had both matched to converged ones."], "agreement_between_methods": ["The adsorption energy spans 0.260 eV among these 4 methods, or 12% of their mean size.", "They agree on the sign of each energy that more than one of them gives."], "sites_and_saddles_in_r²SCAN+rVV10": {"lowest site": {"nearest_neighbours_A": "1 H at 1.71, 1 O at 2.05, 1 O at 2.20", "height_over_the_clean_slab's_outermost_atom_A": 0.39, "most_displaced_atom_of_the_slab_but_any_H_that_keeps_its_bond": "H, by 2.06 Å, with its neighbours 1 Mo at 1.71 Å", "adatom's_Bader_charge_e": 1.12, "adatom's_Hirshfeld_moment_muB": 3.57, "cell's_moment_muB": 4.0, "highest_filled_and_lowest_empty_level_at_the_sampled_k_points_from_the_vacuum_eV": {"r²SCAN+rVV10": [-4.76, -2.38], "HSE06+D3(BJ)": [-5.46, -2.08]}, "atoms_around_the_adatom_A": "Mo 0.00 0.00 0.00; H 0.19 -1.30 1.10; O 1.97 0.41 -0.35; O -2.14 -0.29 -0.46; O -1.03 1.64 -1.81; H -2.34 -1.26 -0.56; H 2.16 1.96 -0.44; Si -2.49 1.01 -1.40; Si 2.64 -0.62 -1.38; O 1.55 -0.98 -2.57; O -0.04 -2.90 -1.87; O -2.30 -2.89 -0.49; Si 0.49 -2.05 -3.15; O 2.37 2.94 -0.54; O 3.34 -1.93 -0.72; O -3.32 2.06 -0.50; H 2.86 -2.73 -0.44; Si -0.51 2.55 -3.10; O -0.82 -1.38 -3.84"}, "rearranged structure": {"energy_over_the_lowest_site_eV": -1.051, "nearest_neighbours_A": "1 H at 1.68, 1 H at 1.70, 1 O at 1.89, 1 O at 1.92", "height_over_the_clean_slab's_outermost_atom_A": 0.66, "most_displaced_atom_of_the_slab_but_any_H_that_keeps_its_bond": "H, by 2.66 Å, with its neighbours 1 Mo at 1.70 Å", "adatom's_Bader_charge_e": 1.8, "adatom's_Hirshfeld_moment_muB": 1.76, "cell's_moment_muB": 2.0, "highest_filled_and_lowest_empty_level_at_the_sampled_k_points_from_the_vacuum_eV": {"r²SCAN+rVV10": [-5.69, -3.55]}, "atoms_around_the_adatom_A": "Mo 0.00 0.00 0.00; H -0.15 1.01 1.33; H 0.10 -1.37 1.00; O -1.59 0.30 -0.98; O 1.71 0.66 -0.57; O 0.06 -2.12 -2.06; Si 2.66 -0.06 -1.68; Si -2.12 1.66 -1.69; O -2.01 -2.67 -0.43; O -0.80 2.48 -2.15; H 1.97 2.72 -0.68; O 1.70 -0.36 -2.97; Si -1.08 -3.22 -1.62; Si 0.59 -1.43 -3.44; H 3.04 -2.18 -0.83; O 3.46 -1.33 -1.08; H -2.96 -2.58 -0.59; O -3.01 2.59 -0.69"}}, "clean_surface": {"band_edges_on_a_Γ_centred_3x3_mesh_from_the_vacuum_eV": {"r²SCAN+rVV10": [-8.37, -1.91], "HSE06+D3(BJ)": [-9.29, -1.64]}, "the_same_at_the_k_points_of_the_adatom's_runs,_which_can_miss_the_edges": {"r²SCAN+rVV10": [-8.36, -1.91], "HSE06+D3(BJ)": [-9.28, -1.64]}}, "free_atom": {"moment_muB": {"r²SCAN+rVV10": 6.0, "rev-vdW-DF2": 6.0, "PBEsol": 6.0, "HSE06+D3(BJ)": 6.0}}, "notes_on_the_results": {"doubts": ["The search in r²SCAN+rVV10 stopped at its limit of paths or time, with rival routes untraced, so a barrier may be too high.", "The search met a structure in which the atom has gone beneath the surface, or displaced or reacted with its atoms, and which is 1.05 eV lower in r²SCAN+rVV10. So any barriers are those of a metastable adatom, and the barrier to that structure, which wasn't calculated, may be lower.", "At the lowest site one O–H bond has gone from 0.97 to 2.86 Å, with that H 1.71 Å from the adatom. So the adsorption energy includes a partial or whole reaction with the surface, and a hop may break and remake such bonds."]}, "run_times": ["r²SCAN+rVV10 relaxation of a clean slab (147 atoms): 150 s on 16 vCPUs (AMD EPYC).", "search for sites and paths on the learned potential PET-MAD-S v1.6.0 (148 atoms): 9,877 s on 16 vCPUs (AMD EPYC).", "r²SCAN+rVV10 single points that steer the search in the DFT code, 53 runs (148 atoms): 211 to 1,354 s each on 16 vCPUs (AMD EPYC, AMD EPYC 9755, Intel Xeon, Intel Xeon 6975P-C).", "search for sites and paths on the learned potential PET-OMat-S v1.0.0, corrected to the DFT points so far, 12 runs (148 atoms): 4,476 to 19,541 s each on 16 vCPUs (AMD EPYC, Intel Xeon).", "r²SCAN+rVV10 points that settle a minimum, and its search for lower states, in the DFT code, 9 runs (148 atoms): 494 to 3,877 s each on 16 vCPUs (AMD EPYC, Intel Xeon, Intel Xeon 6975P-C).", "r²SCAN+rVV10 points that settle a saddle, and its search for lower states, in the DFT code, 9 runs (148 atoms): 280 to 1,174 s each on 16 vCPUs (AMD EPYC, AMD EPYC 9755, Intel Xeon, Intel Xeon 6975P-C).", "search for sites between the caps, on the learned potential PET-MAD-S v1.6.0 (148 atoms): 356 s on 16 vCPUs (AMD EPYC).", "search for sites between the caps, on the learned potential PET-OMat-S v1.0.0 (148 atoms): 123 s on 16 vCPUs (AMD EPYC).", "r²SCAN+rVV10 single points that steer the search in the DFT code, 42 runs (148 atoms): 14 to 35 s each on one H100.", "r²SCAN+rVV10 points that settle a minimum, and its search for lower states, in the DFT code, 10 runs (148 atoms): 45 to 163 s each on one H100.", "r²SCAN+rVV10 points that settle a saddle, and its search for lower states, in the DFT code, 13 runs (148 atoms): 43 to 129 s each on one H100.", "r²SCAN+rVV10 single point of a clean slab, with the search for lower states, in the DFT code (147 atoms): 100 s on 16 vCPUs (AMD EPYC).", "r²SCAN+rVV10 states of a free atom in the DFT code (1 atoms): 34 s on 8 vCPUs (AMD EPYC).", "r²SCAN+rVV10 single point of a clean slab, for its band edges, in the DFT code (147 atoms): 8 s on one H200.", "rev-vdW-DF2 relaxation of a clean slab, 2 runs (147 atoms): 79 to 175 s each on 16 vCPUs (AMD EPYC).", "rev-vdW-DF2 points that settle a minimum, and its search for lower states, in the DFT code, 2 runs (148 atoms): 53 to 59 s each on one H100.", "PBEsol relaxation of a clean slab, 2 runs (147 atoms): 68 to 172 s each on 16 vCPUs (AMD EPYC).", "PBEsol points that settle a minimum, and its search for lower states, in the DFT code, 2 runs (148 atoms): 42 to 58 s each on one H100.", "rev-vdW-DF2 single point of a clean slab, with the search for lower states, in the DFT code (147 atoms): 112 s on 16 vCPUs (AMD EPYC).", "rev-vdW-DF2 states of a free atom in the DFT code (1 atoms): 24 s on 8 vCPUs (AMD EPYC).", "PBEsol single point of a clean slab, with the search for lower states, in the DFT code (147 atoms): 172 s on 16 vCPUs (AMD EPYC).", "PBEsol states of a free atom in the DFT code (1 atoms): 13 s on 8 vCPUs (AMD EPYC).", "HSE06+D3(BJ) single point of a clean slab, with the search for lower states, in the DFT code (147 atoms): 44 s on one H100.", "HSE06+D3(BJ) states of a free atom in the DFT code (1 atoms): 25 s on 8 vCPUs (AMD EPYC).", "HSE06+D3(BJ) single point of a clean slab, for its band edges, in the DFT code (147 atoms): 13 s on one H100.", "HSE06+D3(BJ) single points, with the search for lower states, in the DFT code (148 atoms): 57 s on one H100."]}